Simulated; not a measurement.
{"formula": "K2Hg7", "space_group": "P-3m1", "property": "surface energy and work function", "of": {"face": "(1 0 -1 1)", "termination": "half a plane of K, with Hg at 0.87 Å beneath it as cut"}, "method": {"name": "r²SCAN on a slab", "program": "dft", "known_error": "In our r²SCAN tests, work functions were 0.2 eV too low on average and up to 0.7 (37 faces of 16 crystals), and five elements' mean surface energies within 21% of measurement; compounds' are untested."}, "notes": ["The surface stress is rough: in our test on one face of a metal, it went from 0.8 to 1.9 N/m with the mesh and the thickness.", "The cut leaves half of one plane on each side, and a face that ends in a whole plane can have very different values.", "The cut breaks 16.4 K–Hg (3.61 to 3.65 Å) and 6.6 Hg–Hg (3.03 to 3.06 Å) bonds per nm², for the two new faces together.", "The slab is bare and stoichiometric. A learned potential (PET-OMat) chose its cut and starting positions, from which r²SCAN relaxed it. A reconstruction may have been missed, and no other thickness was tried.", "The values leave out spin–orbit coupling."], "caution": "Some of these results are doubtful; see the notes after them.", "values": {"surface_energy_J_per_m2": 0.31, "work_function_eV": 2.48, "tensile_surface_stress_averaged_over_directions_N_per_m": 0.2, "outer_atoms_move_out_from_slab_middle_A": {"K": -0.21}}, "structure": {"cell": {"a": 6.967, "c": 6.304}, "sites": [["K", "2d", "1/3", "2/3", 0.1628], ["Hg", "1a", 0, 0, 0], ["Hg", "6i", 0.1822, 0.8178, 0.6693]], "relaxed_in": "r²SCAN", "starting_structure": "a calculated one from the Materials Project", "slab": {"atoms": 27, "thickness_A": 13.1, "surface_cell": {"a": 6.97, "b": 9.4, "gamma": 68.2}}}, "ground_state": {"method": "r²SCAN", "program": "dft", "energy_above_hull_meV_per_atom": 0, "magnetic_order": "none"}, "notes_on_the_results": {"notes": ["The atoms of so soft a crystal can stay where the learned potential left them, with forces under the limit, so the outer atoms' moves are unsure.", "Another cut of this face gives 0.29 J/m², as the mean of its two sides."]}, "run_times": {"this_property": ["The learned potential PET-OMat, first guess at the structure, which DFT may not use (9 atoms): 9 s on 4 vCPUs (AMD EPYC).", "The learned potential PET-OMat, screening and relaxations of candidate slabs, 3 runs (at most 112 atoms): from 65 s (1 face) to 4.2 min (12 faces) on 16 vCPUs (AMD EPYC), summing to 6.4 min.", "r²SCAN relaxation in a fixed cell, 6 runs (cell with vacuum): from 19 s (18 atoms, 36 k-points, 4 steps) to 2.4 min (54 atoms, 18 k-points, 9 steps) on 16 vCPUs (AMD EPYC), summing to 6.5 min.", "r²SCAN single point, 11 runs: from 14 s (9 atoms, 704 k-points) to 96 s (54 atoms, 40 k-points, cell with vacuum) on 16 vCPUs (AMD EPYC), summing to 9.2 min.", "Together these used 5.9 vCPU-hours.", "These runs were for 6 cuts of its faces together."]}}